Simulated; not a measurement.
{"formula": "Na5OI2Br", "space_group": "Immm", "property": "band gap", "method": {"name": "HSE06, without phonons or spin–orbit coupling, but for the values that name the coupling", "program": "dft", "known_error": "In our tests on 150 semiconductors to which it gave 1 to 4 eV, HSE06 missed the measured gap by 0.3 eV on average, and was up to about 1 eV too narrow in ionic ones."}, "notes": ["The change that spin–orbit coupling makes to the gap is from HSE06 made self-consistent with it.", "In our tests on 16 gaps under 4 eV, HSE06 with the coupling was 0.2 eV narrower than measured on average, and it can be 1 eV narrower in an ionic crystal."], "values": {"band_gap_eV": 3.55, "gap_type": "direct", "valence_top_at": "Γ", "conduction_bottom_at": "Γ", "least_direct_gap_eV": 3.55, "band_gap_with_spin_orbit_eV": 3.47, "least_direct_gap_with_spin_orbit_eV": 3.47}, "structure": {"cell": {"a": 4.498, "b": 6.951, "c": 14.606}, "sites": [["Na", "2a", 0, 0, 0], ["Na", "8l", 0, 0.2698, 0.39], ["O", "2b", 0, 0.5, 0.5], ["I", "4i", 0, 0, 0.2194], ["Br", "2d", 0.5, 0, 0.5]], "relaxed_in": "r²SCAN+rVV10", "starting_structure": "a calculated one from the Alexandria database"}, "ground_state": {"method": "r²SCAN+rVV10", "program": "dft", "energy_above_hull_meV_per_atom": 51, "band_gap_eV": 2.78, "band_gap_with_spin_orbit_eV": 2.75, "magnetic_order": "none"}, "run_times": {"this_property": ["HSE06 single point with band energies (9 atoms, 48 k-points, bands at 2 k-points): 8 s on 16 vCPUs (AMD EPYC).", "HSE06 single point (9 atoms, 16 k-points): 8 s on 16 vCPUs (Intel Xeon).", "HSE06+SOC single point (9 atoms, 16 k-points): 33 s on 16 vCPUs (Intel Xeon).", "Together these used 13 vCPU-minutes."]}}